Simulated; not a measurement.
{"formula": "Sr2Ir3PdSn4", "space_group": "P-4m2", "property": "Mössbauer parameters", "of": {"nucleus": "193Ir"}, "method": {"name": "r²SCAN", "program": "dft", "known_error": "These runs use's own PAW data, which differ from the ground state's."}, "notes": ["Spin–orbit coupling is left out, which can move the gradients at and beside Ir and Sn. In our tests it moved some heavy elements' by next to nothing, and Bi's in Bi₂Se₃ by over half.", "The line was fitted to shifts from −2.26 to +0.26 mm/s, so one outside that range may be further off."], "values": {"sites": {"Ir1": {"isomer_shift_mm_per_s": -0.16, "quadrupole_splitting_mm_per_s": 0.54, "Vzz_1e21_V_per_m2": 3.51, "asymmetry": 0, "Vzz_axis": "along c"}, "Ir2": {"isomer_shift_mm_per_s": 0.34, "quadrupole_splitting_mm_per_s": -0.78, "Vzz_1e21_V_per_m2": -5.06, "asymmetry": 0.1, "Vzz_axis": "along c (towards a neighbouring Sn)"}}, "mean_isomer_shift_mm_per_s": 0.18}, "structure": {"cell": {"a": 4.619, "c": 10.587}, "sites": [["Sr", "2g", 0, 0.5, 0.2458], ["Ir", "1a", 0, 0, 0], ["Ir", "2g", 0, 0.5, 0.628], ["Pd", "1b", 0.5, 0.5, 0], ["Sn", "1c", 0.5, 0.5, 0.5], ["Sn", "1d", 0, 0, 0.5], ["Sn", "2g", 0, 0.5, 0.875]], "relaxed_in": "r²SCAN", "starting_structure": "a calculated one from the Alexandria database"}, "ground_state": {"method": "r²SCAN", "program": "dft", "energy_above_hull_meV_per_atom": 12, "magnetic_order": "none"}, "notes_on_the_results": {"notes": ["The parameters are for atoms at rest. Velocities are for the γ ray of 73 keV. The splitting has the sign of eQVzz, for the ground level's tabulated quadrupole moment Q of +751 mb (Stone, IAEA, INDC(NDS)-0833, 2021). A site's number counts its element's sites in the structure's order.", "By Löwdin's projections in the DFT code, Ir1's d orbitals hold 8.24 electrons, and dxy + dx²−y² − (dxz + dyz)/2 − dz² is −0.22, with z along the axis of Vzz; Ir2's d orbitals hold 8.27 electrons, and dxy + dx²−y² − (dxz + dyz)/2 − dz² is 0.00, with z along the axis of Vzz. These counts move charge from anions to cations, so they compare only between sites with like neighbours, and to about 0.03 electron. A positive imbalance makes Vzz more positive, but uneven p orbitals, which aren't counted, often outweigh it.", "The isomer shift is against Ir metal, from the density at the nucleus by a straight line that is fitted to the measured shifts of 7 sites. So few sites make the known error itself unsure, and five of them are complex ions, which we calculated in salts of our own choice."]}, "run_times": {"this_property": ["r²SCAN single point with electric field gradients (10 atoms, 1,690 k-points): 81 s on 4 vCPUs (Intel Xeon).", "r²SCAN single point with electric field gradients on a coarser k-mesh as a check (10 atoms, 784 k-points): 81 s on 4 vCPUs (Intel Xeon).", "r²SCAN single point (10 atoms, 384 k-points): 45 s on 4 vCPUs (AMD EPYC).", "Together these used 14 vCPU-minutes."]}}